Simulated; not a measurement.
{"material": "Cu(111) on W-ended WC(0001) (tungsten carbide structure)", "family": "metal films on conducting carbides and nitrides", "design": {"metal": "Cu(111)", "substrate": "WC(0001):W"}, "interface": "Cu(111) on W-ended WC(0001) (tungsten carbide structure)", "metal_structure": "fcc", "model": "A clean film on a clean face, at 0 K. It is strained to a common cell with at least six of its atoms to a layer, and never to a smaller one or a multiple of that, even where the two lattices match, so it usually meets the face at many different sites. The work of adhesion is the work to part them, or twice the metal's surface energy if that is less. The contact angle follows from it by the Young–Dupré equation.", "method": "r²SCAN+rVV10 with PAW at 450 eV, in the DFT code. The learned potential PET-MAD searched for the face's reconstruction and the film's placing, and DFT relaxed the lowest that it found, with the ceramic's lower half held and the film's outer layers rigid. There is no dipole correction. Each material's crystal and surface energy, and an insulator's band edges, were calculated once beforehand, and aren't among this design's timed runs.", "check_against_measurements": {"summary": "The work of adhesion was compared with published wetting, mostly read at second hand (Samsonov 1980, Xiao 1996, Nicholas 1998, Frage 2002, and others). Nearly all is of liquid drops, whose works were divided by 0.78, the median ratio of the liquids' measured tensions to the calculated surface energies. Only six pairs on these crystals were scored, too few for a verdict. Changes between Ag, Cu, Co and Ni on TiN were 0.89 J/m² off, against 1.68 for predicting none. The one change of substrate was 2.7 J/m² off, against a single doubtful angle for Co on ZrN, so the least change is supported only for a change of metal. On TiN and TiC, Ag, Cu, Co and Sn came out 0.5 to 1.2 J/m² too high. Pairs that reacted in the laboratory or were disputed were left out, though some are allowed here, such as Co on TiC. The angle was not scored, and the height is unchecked. Those six are all on the rock salt structure. Two that were found later, Cu on Mo₂C and Ag on Ti₂SnC, were missed by 0.1 and 0.2 J/m². The second was calculated to wet fully, so its value is just twice silver's surface energy. The other structures are unchecked, as are films of Sb, Bi and compounds.", "properties": {"work of adhesion": {"bar": "missed, with an error in a change of 1.30 J/m² where at most 0.45 was allowed, on 4 independent changes where 8 were needed", "least_change_taken_as_resolved": "1.5 J/m²"}}}, "work_of_adhesion_J_per_m2": 3.71, "work_to_part_J_per_m2": 4.16, "work_to_part_before_sides_relax_J_per_m2": 4.49, "work_to_part_by_PET_MAD_J_per_m2": 3.73, "contact_angle_degrees": 0, "metal_surface_energy_J_per_m2": 1.85, "ceramic_surface_energy_mean_of_both_faces_J_per_m2": 5.39, "first_layer_above_highest_ceramic_atom_angstrom": 2.22, "first_layer_to_nearest_ceramic_atom": {"Cu–W": {"least_angstrom": 2.48, "mean_angstrom": 2.57}, "Cu–C": {"least_angstrom": 3.58, "mean_angstrom": 3.71}}, "area_angstrom2": 51.2, "film_principal_strains": [0.0181, 0.0181], "angle_as_laid_between_film_shortest_in_plane_bond_and_face_shortest_repeat_degrees": 19.1, "k_mesh": [4, 4, 1], "structure_relaxed_by_PET_MAD": {"cell_angstrom": [[-7.267, 2.517, 0.0], [-5.813, -5.035, 0.0], [0.0, 0.0, 26.241]], "elements": ["W", "W", "W", "W", "W", "W", "W", "C", "C", "C", "C", "C", "C", "C", "W", "W", "W", "W", "W", "W", "W", "C", "C", "C", "C", "C", "C", "C", "W", "W", "W", "W", "W", "W", "W", "C", "C", "C", "C", "C", "C", "C", "Cu", "Cu", "Cu", "Cu", "Cu", "Cu", "Cu", "Cu", "Cu", "Cu", "Cu", "Cu", "Cu", "Cu", "Cu", "Cu", "Cu", "Cu", "Cu", "Cu", "Cu", "Cu", "Cu", "Cu", "Cu", "Cu", "Cu", "Cu", "Cu", "Cu", "Cu", "Cu", "Cu", "Cu", "Cu", "Cu"], "positions_angstrom": [[-10.181, -2.445, 12.314], [-8.712, -0.017, 12.306], [-7.264, -2.52, 12.28], [-5.742, -0.032, 12.315], [-4.368, -2.521, 12.304], [-2.899, 0.01, 12.305], [-5.875, -5.078, 12.315], [-4.357, 0.856, 10.908], [-8.718, -1.677, 10.891], [-7.271, -4.196, 10.891], [-5.812, -1.683, 10.892], [-11.645, -1.687, 10.908], [-2.906, -1.679, 10.907], [-7.253, 0.826, 10.909], [-10.177, -2.516, 9.478], [-8.719, -0.0, 9.476], [-7.267, -2.517, 9.468], [-5.81, 0.002, 9.479], [-4.36, -2.519, 9.476], [-2.908, 0.001, 9.476], [0.0, -0.004, 9.479], [-4.36, 0.839, 8.089], [-8.72, -1.678, 8.089], [-7.267, -4.196, 8.089], [-5.813, -1.678, 8.089], [-11.627, -1.678, 8.089], [-2.907, -1.678, 8.089], [-7.267, 0.839, 8.089], [-10.177, -2.516, 6.59], [-8.723, 0.001, 6.59], [-7.27, -2.516, 6.59], [-5.817, 0.001, 6.59], [-4.363, -2.516, 6.59], [-2.91, 0.001, 6.59], [-0.003, 0.001, 6.59], [-4.367, 0.84, 5.5], [-8.727, -1.677, 5.5], [-7.273, -4.195, 5.5], [-5.82, -1.677, 5.5], [-11.633, -1.677, 5.5], [-2.913, -1.677, 5.5], [-7.273, 0.84, 5.5], [-14.942, -1.41, 14.531], [-13.105, 0.287, 14.532], [-17.042, -3.253, 14.571], [-12.328, -2.132, 14.652], [-10.474, -0.602, 14.569], [-14.584, -3.779, 14.572], [-17.412, -0.881, 14.639], [-15.507, 1.041, 14.536], [-19.614, -2.138, 14.66], [-16.403, -1.769, 16.657], [-14.522, -0.029, 16.624], [-18.436, -3.354, 16.63], [-13.979, -2.53, 16.63], [-12.076, -0.797, 16.659], [-15.972, -4.229, 16.639], [-18.874, -0.874, 16.686], [-16.956, 0.75, 16.627], [-20.896, -2.566, 16.666], [-17.913, -1.99, 18.685], [-15.975, -0.312, 18.685], [-14.037, 1.366, 18.685], [-15.49, -2.83, 18.685], [-13.553, -1.151, 18.685], [-11.615, 0.527, 18.685], [-13.068, -3.669, 18.685], [-11.13, -1.99, 18.685], [-9.193, -0.312, 18.685], [-15.006, -1.431, 20.741], [-13.068, 0.247, 20.741], [-16.944, -3.109, 20.741], [-12.584, -2.27, 20.741], [-10.646, -0.592, 20.741], [-14.522, -3.948, 20.741], [-17.428, -0.592, 20.741], [-15.49, 1.086, 20.741], [-19.366, -2.27, 20.741]]}, "structure_relaxed_by_DFT": {"cell_angstrom": [[-7.267, 2.517, 0.0], [-5.813, -5.035, 0.0], [0.0, 0.0, 26.241]], "elements": ["W", "W", "W", "W", "W", "W", "W", "C", "C", "C", "C", "C", "C", "C", "W", "W", "W", "W", "W", "W", "W", "C", "C", "C", "C", "C", "C", "C", "W", "W", "W", "W", "W", "W", "W", "C", "C", "C", "C", "C", "C", "C", "Cu", "Cu", "Cu", "Cu", "Cu", "Cu", "Cu", "Cu", "Cu", "Cu", "Cu", "Cu", "Cu", "Cu", "Cu", "Cu", "Cu", "Cu", "Cu", "Cu", "Cu", "Cu", "Cu", "Cu", "Cu", "Cu", "Cu", "Cu", "Cu", "Cu", "Cu", "Cu", "Cu", "Cu", "Cu", "Cu"], "positions_angstrom": [[-10.177, -2.438, 12.287], [-8.706, -0.02, 12.284], [-7.266, -2.52, 12.242], [-5.74, -0.04, 12.288], [-4.38, -2.522, 12.283], [-2.899, 0.021, 12.283], [-5.883, -5.08, 12.286], [-4.354, 0.864, 10.923], [-8.717, -1.678, 10.898], [-7.27, -4.195, 10.897], [-5.813, -1.684, 10.898], [-11.653, -1.687, 10.924], [-2.906, -1.679, 10.926], [-7.247, 0.819, 10.925], [-10.178, -2.516, 9.467], [-8.719, 0.0, 9.466], [-7.267, -2.518, 9.454], [-5.81, 0.003, 9.467], [-4.36, -2.519, 9.466], [-2.908, 0.0, 9.466], [0.001, -0.005, 9.467], [-4.36, 0.839, 8.089], [-8.72, -1.678, 8.089], [-7.267, -4.196, 8.089], [-5.813, -1.678, 8.089], [-11.627, -1.678, 8.089], [-2.907, -1.678, 8.089], [-7.267, 0.839, 8.089], [-10.177, -2.516, 6.59], [-8.723, 0.001, 6.59], [-7.27, -2.516, 6.59], [-5.817, 0.001, 6.59], [-4.363, -2.516, 6.59], [-2.91, 0.001, 6.59], [-0.003, 0.001, 6.59], [-4.367, 0.84, 5.5], [-8.727, -1.677, 5.5], [-7.273, -4.195, 5.5], [-5.82, -1.677, 5.5], [-11.633, -1.677, 5.5], [-2.913, -1.677, 5.5], [-7.273, 0.84, 5.5], [-14.883, -1.407, 14.446], [-13.145, 0.38, 14.45], [-17.044, -3.274, 14.513], [-12.276, -2.061, 14.554], [-10.455, -0.57, 14.512], [-14.643, -3.757, 14.515], [-17.427, -0.948, 14.549], [-15.559, 1.0, 14.448], [-19.702, -2.062, 14.554], [-16.391, -1.758, 16.557], [-14.528, -0.022, 16.533], [-18.449, -3.318, 16.53], [-13.971, -2.524, 16.531], [-12.094, -0.764, 16.56], [-15.979, -4.219, 16.573], [-18.884, -0.855, 16.583], [-16.971, 0.749, 16.529], [-20.909, -2.574, 16.561], [-17.909, -1.983, 18.579], [-15.971, -0.305, 18.579], [-14.033, 1.373, 18.579], [-15.486, -2.822, 18.579], [-13.549, -1.144, 18.579], [-11.611, 0.534, 18.579], [-13.064, -3.661, 18.579], [-11.126, -1.983, 18.579], [-9.189, -0.305, 18.579], [-15.002, -1.424, 20.634], [-13.064, 0.255, 20.634], [-16.94, -3.102, 20.634], [-12.58, -2.263, 20.634], [-10.642, -0.584, 20.634], [-14.518, -3.941, 20.634], [-17.424, -0.584, 20.634], [-15.486, 1.094, 20.634], [-19.362, -2.263, 20.634]]}, "work_of_adhesion_is_capped": "The calculated work to part is larger than the metal's own work of cohesion, so the work of adhesion is the latter. The work to part is the interface's, and a margin of under about 0.1 J/m² doesn't settle which would break first.", "run_times": ["search of a film's placings with PET-MAD (78 atoms): 57 s on 16 vCPUs (AMD EPYC).", "r²SCAN+rVV10 relaxation of a slab, 5 runs (36 to 78 atoms): 30 to 163 s each on 16 vCPUs (AMD EPYC)."]}